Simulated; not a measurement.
{"formula": "HgP2", "space_group": "P4_32_12", "property": "self-trapping of a carrier as a small polaron", "of": {"carrier": "electron"}, "method": {"name": "r²SCAN supercell at one k-point, searched from several distortions in PBEsol, with the carrier's self-interaction avoided by taking its energy from an orbital of the distorted, neutral cell and its forces from a run with a twentieth of it", "program": "VASP 6.6.1, with our DFT code for the permittivities", "known_error": "In 34 cases in oxides and halides, of which only three were free holes, it agreed with measurement on whether a carrier traps itself."}, "notes": ["A starting distortion around a single atom was calculated for Hg, and for no other element.", "The values leave out spin–orbit coupling.", "The remaining notes are on the crystal's structure and ground state.", "The gap in r²SCAN is typically 20 to 30% too narrow, by our tests."], "caution": "Some of these results are doubtful; see the notes after them.", "structure": {"cell": {"a": 5.291, "c": 19.747}, "sites": [["Hg", "8b", 0.1294, 0.3486, 0.2047], ["P", "8b", 0.0181, 0.0192, 0.6257], ["P", "8b", 0.1892, 0.708, 0.4343]], "relaxed_in": "r²SCAN", "starting_structure": "a guess, made by putting other elements into another crystal's structure, and relaxing or resizing it with learned potentials"}, "values": {"trapping_energy_eV": 0.0}, "ground_state": {"method": "r²SCAN", "program": "our DFT code", "energy_above_hull_meV_per_atom": 0, "magnetic_order": "none"}, "notes_on_the_results": {"notes": ["The supercell has 96 atoms, and its images lie 10.6 Å apart. In that cell, at one mean-value k-point, away from Γ, VASP relaxed three starting distortions with PBEsol, in which none bound the electron, and then the likeliest of them with r²SCAN. In r²SCAN, at that k-point, the undistorted cell's lowest empty orbital is 59% on P and 41% on Hg, counting only what lies within spheres about the atoms, which would miss much of it if it is s-like.", "No self-trapped electron was found. From the likeliest starting structure it spread too far to count as localised in both functionals, even when the forces that it exerts on the atoms were artificially increased. So the trapping energy is given as 0. A large polaron, wider than the cell, isn't ruled out.", "Another form of this crystal is 3 meV per atom lower, so this one may be unstable to a distortion that this supercell can't hold."]}, "run_times": {"this_property": ["Our DFT code, r²SCAN single point (24 atoms, 18 k-points): 10 s on 4 vCPUs (AMD EPYC).", "Our DFT code, r²SCAN DFPT Γ-point phonons, permittivity and Born charges with their ground state (24 atoms, 50 k-points, further k-points of its own for the field's response): 3.1 min on 16 vCPUs (AMD EPYC).", "pydefect, finite-size charge corrections: 3 s on 4 vCPUs (Intel Xeon)."]}}